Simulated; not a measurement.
{"formula": "Ca3Zn2Al4", "space_group": "C2/m", "property": "surface energy and work function", "of": {"face": "(0 0 1)", "terminations": ["Al, with Ca at 0.65 Å beneath it as cut", "Zn, with CaAl at 0.73 Å beneath it as cut"]}, "method": {"name": "r²SCAN on a slab", "program": "dft"}, "notes": ["The slab's two sides differ, so its energy and stress are their means, and any pair of numbers is in the order of the terminations.", "The slab is bare and stoichiometric. A learned potential (PET-OMat) chose its cut and starting positions, from which r²SCAN relaxed it, with its middle held."], "caution": "Some of these results are doubtful; see the notes after them.", "values": {"mean_surface_energy_J_per_m2": null, "work_function_eV": null}, "structure": {"cell": {"a": 10.735, "b": 4.563, "c": 8.768, "beta": 112.55}, "sites": [["Ca", "2a", 0, 0, 0], ["Ca", "4i", 0.3217, 0, 0.3497], ["Zn", "4i", 0.407, 0, 0.7361], ["Al", "4i", 0.0211, 0, 0.3581], ["Al", "4i", 0.2583, 0, 0.9196]], "relaxed_in": "r²SCAN", "starting_structure": "a calculated one from the Alexandria database", "slab": {"atoms": 18, "thickness_A": 16.2, "surface_cell": {"a": 4.56, "b": 5.83, "gamma": 113.0}}}, "ground_state": {"method": "r²SCAN", "program": "dft", "energy_above_hull_meV_per_atom": 28, "magnetic_order": "none"}, "notes_on_the_results": {"notes": ["More than 3.5 Å below the face, neighbouring atoms move 1.0 Å against each other as the slab relaxes, so it may no longer be a piece of this crystal. So its figures are unreliable, and none is given as a value.", "The cut breaks 16.3 Ca–Al (3.06 to 3.57 Å), 8.2 Ca–Zn (3.13 Å), 4.1 Al–Al (3.05 Å), 4.1 Ca–Ca (3.63 Å) and 4.1 Zn–Al (2.67 Å) bonds per nm², for the two new faces together."], "on_the_method": {"known_error": "None applies, since it gives no value."}}, "run_times": {"this_property": ["The learned potential PET-OMat, first guess at the structure, which DFT may not use (9 atoms): 7 s on 4 vCPUs (AMD EPYC).", "The learned potential PET-OMat, screening and relaxations of candidate slabs, 3 runs (at most 112 atoms): from 38 s (1 face) to 3.5 min (15 faces) on 16 vCPUs (Intel Xeon), summing to 5.0 min.", "r²SCAN relaxation in a fixed cell, 5 runs (cell with vacuum): from 41 s (27 atoms, 40 k-points, 6 steps) to 2.1 min (54 atoms, 24 k-points, 5 steps) on 16 vCPUs (Intel Xeon), summing to 6.1 min.", "r²SCAN single point, 9 runs: from 22 s (9 atoms, 1,296 k-points) to 1.8 min (54 atoms, 48 k-points, cell with vacuum) on 16 vCPUs, summing to 8.0 min.", "Together these used 5.1 vCPU-hours.", "These runs were for 5 cuts of its faces together."]}}